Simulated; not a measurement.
{"formula": "CaCuGa6", "space_group": "P4/mmm", "property": "orbital make-up of the electronic states", "method": {"name": "r²SCAN, with Löwdin's projections of the states", "program": "our DFT code", "known_error": "In our tests on 61 crystals, our DFT code and VASP agreed within 0.05 eV on a centre and 1 point on a share nine times in ten, but another choice of orbitals often changes a share by 10 to 60% of itself, and typically moves a centre by 0.1 eV, or by 0.3 for an early metal's d and 0.7 for a metal's p."}, "notes": ["Our DFT code projects the states on free atoms' orbitals, made orthogonal by Löwdin's method, and our own script averages over energy, so counts and shares are approximate.", "A shell's centre is the mean energy of the middle 80% of its filled states, over all its element's atoms, and its marks are the means around their 10% and 90% points. Its count includes its share of the bonds, so a formally empty shell has one too.", "Energies are from the Fermi level, and states are counted down to −12 eV, or −17 for Ga 4s and Ga 4p. A shell may have gaps between its marks, so its centre is a mean and needn't be a level. Weight in a distant band can pull a mark far out, and the centre too.", "Densities of states are of both spins, and are converged to about 5%, except beside narrow peaks and in dips. Those at the Fermi level are averaged over about 0.1 eV, so beside a steep edge they take in its tail.", "The rest of the states lies in shells that aren't named, such as most elements' outer s, or in no orbital, as between the atoms. Most metals' empty p shells aren't projected on, so their neighbours' counts and shares take in part of that weight.", "The empty d shell of Ca is projected on for the shares, and not for the counts.", "The d shell of Ca is wide enough to take in part of the neighbours' states, so its weight at the Fermi level can be too high."], "values": {"filled_shells": {"Cu 3d": {"electrons_per_atom": 9.7, "centre_eV": -3.91, "lower_mark_eV": -4.8, "upper_mark_eV": -2.9}, "Ga 4s": {"electrons_per_atom": 1.1, "centre_eV": -6.87, "lower_mark_eV": -10.3, "upper_mark_eV": -2.1}, "Ga 4p": {"electrons_per_atom": 2.3, "centre_eV": -3.79, "lower_mark_eV": -8.7, "upper_mark_eV": -0.9}}, "states_at_the_fermi_level_per_eV_per_atom": 0.22, "mean_states_per_eV_per_atom_in_ranges_from_the_fermi_level": {"−1.5 to 0 eV": 0.29, "−0.3 to 0 eV": 0.24, "0 to 0.3 eV": 0.22, "0 to 1.5 eV": 0.29}, "shares_at_the_fermi_level_percent": {"Ga 4p": 63, "Ga 4s": 17, "Ca 3d": 12, "Cu 3d": 3, "the rest": 5}, "states_at_the_fermi_level_per_eV_per_atom_of_its_element": {"Ca 3d": 0.21, "Cu 3d": 0.048, "Ga 4s": 0.049, "Ga 4p": 0.18}}, "structure": {"cell": {"a": 4.323, "c": 7.815}, "sites": [["Ca", "1a", 0, 0, 0], ["Cu", "1b", 0, 0, 0.5], ["Ga", "2h", 0.5, 0.5, 0.1546], ["Ga", "4i", 0, 0.5, 0.3321]], "relaxed_in": "r²SCAN", "starting_structure": "a calculated one from the Alexandria database"}, "ground_state": {"method": "r²SCAN", "program": "our DFT code", "energy_above_hull_meV_per_atom": 0, "magnetic_order": "none"}, "notes_on_the_results": {"notes": ["Within 1.5 eV of the Fermi level the density of states, per eV and atom and averaged over about 0.1 eV, is highest (0.48) at the upper end of that range. Within 1.5 eV of the Fermi level it is lowest (0.18) at +0.70 eV."]}, "run_times": {"this_property": ["Our DFT code, r²SCAN single point with density of states, 2 runs (8 atoms, 320 k-points, 2,025-point k-mesh for the density of states): 12 to 13 s each on 16 vCPUs (AMD EPYC).", "Of these, the runs added for the analysis of the shells (methods run: r²SCAN) used 3.5 vCPU-minutes.", "Of these, the runs added for the analysis of the Fermi level (methods run: r²SCAN) used 3.2 vCPU-minutes.", "A calculation may also rest on runs that weren't added for it."]}}